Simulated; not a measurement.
{"formula": "MnNi3Ge2", "space_group": "P6_3/mmc", "property": "Bader charges", "method": {"name": "r²SCAN, with Bader's analysis of the density", "program": "our DFT code", "known_error": "In our tests on over 100 crystals, our DFT code's and VASP's mean charges of an element differed by 0.01 e in the median, and by about 0.3 e at most, in perchlorates, where our DFT code's match a calculation with all the electrons."}, "notes": ["Sites are numbered by element in the order of the structure's list, and are given only where an element's atoms differ by 0.05 e or more.", "A Bader charge is not an oxidation state: in a salt it's usually smaller, and in an alloy it also counts how the atoms share the space.", "Our own script averages the atoms' charges, and gives any maximum of the density on a bond between two like atoms of a non-metal or metalloid to those atoms.", "Electrons between the atoms, as in an electride, count as an atom's unless the density has a maximum there.", "The remaining notes are on the crystal's structure and ground state.", "r²SCAN can give a metal moments that are too large, or that the real one lacks, and can choose the wrong order."], "structure": {"cell": {"a": 4.012, "c": 10.658}, "sites": [["Mn", "2b", 0, 0, 0.25], ["Ni", "2a", 0, 0, 0], ["Ni", "4f", "1/3", "2/3", 0.1268], ["Ge", "4f", "1/3", "2/3", 0.6048]], "relaxed_in": "r²SCAN", "starting_structure": "a calculated one from the Alexandria database"}, "values": {"mean_charges_e": {"Mn": 0.83, "Ni": -0.26, "Ge": -0.02}, "charges_of_unlike_sites_e": {"Ni1": -0.06, "Ni2": -0.36}, "mean_basin_volumes_Å3": {"Mn": 10.8, "Ni": 11.8, "Ge": 14.1}}, "ground_state": {"method": "r²SCAN", "program": "our DFT code", "energy_above_hull_meV_per_atom": 29, "magnetic_order": "antiferromagnetic"}, "run_times": {"this_property": ["Our DFT code, r²SCAN single point with Bader charges (12 atoms, 720 k-points, spin-polarised): 43 s on 16 vCPUs (AMD EPYC)."]}}